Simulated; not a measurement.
{"formula": "K3FeTe2O9", "space_group": "P-3m1", "property": "orbital make-up of the electronic states", "method": {"name": "r²SCAN+U (U = 2.5 eV on Fe), with Löwdin's projections of the states", "program": "our DFT code", "known_error": "In our tests on eleven compounds of Cr to Ni, VASP's U, which acts on other orbitals than our DFT code's, gave the d states 1 to 9 points more of the valence edge, in one made the lowest empty state another band's, and moved the d states' centre up by up to 0.4 eV and the anion's p down by up to 0.6 in the five where those were compared, while another choice of orbitals often changes a share by 10 to 60% of itself."}, "notes": ["Our DFT code projects the states on free atoms' orbitals, made orthogonal by Löwdin's method, and our own script averages over energy, so counts and shares are approximate.", "A shell's centre is the mean energy of the middle 80% of its filled states, over all its element's atoms, and its marks are the means around their 10% and 90% points. Its count includes its share of the bonds, so a formally empty shell has one too.", "What a shell has below the lowest energy that is counted, as in the 2s bands of N, O and F, is left out, so its count can be short.", "Energies are from the Fermi level, and states are counted down to −12 eV, or −17 for K 3p and Te 5s. A shell may have gaps between its marks, so its centre is a mean and needn't be a level. Weight in a distant band can pull a mark far out, and the centre too.", "The U lowers the filled states of the shell that it acts on and raises the empty ones, so these figures depend on its size.", "Densities of states are of both spins, and are converged to about 5%, except beside narrow peaks and in dips. Those at the Fermi level are averaged over about 0.1 eV, so beside a steep edge they take in its tail.", "The empty d shell of K isn't projected on, though those of Ca, Sr and Ba are. So the other atoms' figures take in part of that weight, and can read up to about a fifth higher than they would beside one of those three.", "The rest of the states lies in shells that aren't named, such as most elements' outer s, or in no orbital, as between the atoms. Most metals' empty p shells aren't projected on, so their neighbours' counts and shares take in part of that weight.", "These states are calculated without spin–orbit coupling, which would split Te 5p.", "The remaining notes are on the crystal's structure and ground state.", "A non-collinear magnetic order, of which none was calculated, may be lower.", "r²SCAN+U can choose the wrong magnetic order, or give one to a crystal that really has none."], "caution": "Some of these results are doubtful; see the notes after them.", "values": {"filled_shells": {"K 3p": {"electrons_per_atom": 6.0, "centre_eV": -10.9, "lower_mark_eV": -11.0, "upper_mark_eV": -10.7}, "Fe 3d": {"electrons_per_atom": 5.6, "centre_eV": -6.03, "lower_mark_eV": -7.5, "upper_mark_eV": -2.1}, "Te 5s": {"electrons_per_atom": 0.7, "centre_eV": -10.07, "lower_mark_eV": -11.7, "upper_mark_eV": -6.3}, "Te 5p": {"electrons_per_atom": 1.3, "centre_eV": -5.86, "lower_mark_eV": -8.7, "upper_mark_eV": -2.7}, "O 2p": {"electrons_per_atom": 5.1, "centre_eV": -2.35, "lower_mark_eV": -6.6, "upper_mark_eV": -0.6}}, "states_at_the_fermi_level_per_eV_per_atom": 0.032, "mean_states_per_eV_per_atom_in_ranges_from_the_fermi_level": {"−1.5 to 0 eV": 0.79, "−0.3 to 0 eV": 0.36, "0 to 0.3 eV": 0.009, "0 to 1.5 eV": 0.023}, "shares_at_the_fermi_level_percent": {"O 2p": 96, "Te 5s": 1, "the rest": 2}, "states_at_the_fermi_level_per_eV_per_atom_of_its_element": {"Fe 3d": 0.0, "Te 5s": 0.003, "Te 5p": 0.001, "O 2p": 0.051}}, "structure": {"cell": {"a": 5.57, "c": 6.836}, "sites": [["K", "1a", 0, 0, 0], ["K", "2d", "1/3", "2/3", 0.3379], ["Fe", "1b", 0, 0, 0.5], ["Te", "2d", "1/3", "2/3", 0.8242], ["O", "3e", 0.5, 0, 0], ["O", "6i", 0.1698, 0.8302, 0.6744]], "relaxed_in": "r²SCAN+U (U = 2.5 eV on Fe)", "starting_structure": "a calculated one from the Alexandria database"}, "ground_state": {"method": "r²SCAN+U", "program": "our DFT code", "energy_above_hull_meV_per_atom": 71, "magnetic_order": "antiferromagnetic"}, "notes_on_the_results": {"notes": ["Averaged over about 0.1 eV, the curve that gives the ranges' means has 0.098 at its own Fermi level, so the figures at the Fermi level depend much on how the states are smeared and sampled.", "Within 1.5 eV of the Fermi level the density of states, per eV and atom and averaged over about 0.1 eV, is highest (1.24) at −1.30 eV. It stays above half of that from −2.48 to −0.48 eV, which reaches beyond those 1.5 eV. Within 1.5 eV of the Fermi level it is lowest (0.008) at +0.20 eV.", "The remaining notes are on the crystal's structure and ground state.", "The electrons with a U may settle in several states, and this is the lowest that a search found in this cell.", "The crystal comes out as a metal with its U, which suits insulators: a U favours moments, and an order of charges or orbitals that would open a gap can be missed."]}, "run_times": {"this_property": ["Our DFT code, r²SCAN+U single point with density of states (30 atoms, 8×8×8 k-mesh, 14×14×14 k-mesh for the density of states, spin-polarised): 11 min on 16 vCPUs (Intel Xeon)."]}}